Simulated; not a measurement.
{"material": "amorphous Al₂Hf₂O₇ on monolayer WS₂", "family": "amorphous insulators on monolayer channels", "design": {"channel": "WS2", "host": "Hf", "guest": "Al", "share": 0.5, "nitrogen": 0}, "what": "one cell of amorphous Al₂Hf₂O₇", "formula": "Al20Hf20O70", "method": "Quenched from the melt with the learned potential PET-MAD, which also gave the vibrations, and relaxed with its cell in r²SCAN (our DFT code). The gap with vibrations is from one snapshot, so its difference from the gap at rest is noisy. A gap is at Γ. It passes over one filled level for every 20 anions, and up to as many empty ones that are spread over fewer than ten atoms. The optical permittivity is from r²SCAN in VASP.", "check_against_measurements": {"summary": "This method failed its check, against 20 barriers for holes by photoemission on MoS₂ and WS₂ of one or more layers. A change of insulator was 1.31 eV off (root mean square), where 0.5 was allowed and predicting no change gives 1.28. The values were 1.0 eV off, and the worst, one each of TiO₂ and ZnO, 2.5 eV. Three changes of channel on silica were 0.95 eV off, against 0.57. Six conduction edges by internal photoemission were from 0.4 eV too low to 1.4 eV too high. These figures are from before hydrogen was tethered to the anions in the melt. The channel's gap, which the barrier for electrons subtracts, is unchecked, as are the density, the permittivity and the bonds.", "properties": {}}, "caveats": ["By our own rule, a cell is partly crystallised if its cations' strongest Bragg peak is over half a perfect crystal's. Glassy ones have 0.15 to 0.4 of it, and some lie between.", "The hybrid's gaps of these glasses can miss those of real films by about 2 eV either way. Silica's is 9.9 eV against a measured 8.9 (Afanas'ev and Stesmans, 2000)."], "quench_ps": 14.1, "partly_crystallised": false, "density_g_cm3": 6.35, "optical_permittivity_zz": 3.397, "gap_ev": {"r2scan": 4.904, "hse06": 5.975, "dielectric_dependent_pbe0": 7.151, "dielectric_dependent_pbe0_with_vibrations": 6.899}, "cations": {"Al": {"anions_around": 4.55, "median_bond_angstrom": 1.807}, "Hf": {"anions_around": 6.3, "median_bond_angstrom": 2.112}}, "largest_force_left_ev_angstrom": 0.035, "structure_from_learned_potential": {"lattice_angstrom": [[11.104, 0.0, 0.0], [0.0, 11.104, 0.0], [0.0, 0.0, 11.104]], "sites_fractional": [["Al", 0.8036, 0.0852, 0.2754], ["O", 0.5436, 0.5165, 0.6985], ["O", 0.5083, 0.0862, 0.8491], ["Al", 0.7597, 0.2587, 0.68], ["O", 0.274, 0.4032, 0.3376], ["O", 0.5538, 0.6606, 0.4867], ["O", 0.6105, 0.8568, 0.0518], ["Hf", 0.3817, 0.7162, 0.4901], ["O", 0.6642, 0.7559, 0.2496], ["O", 0.1622, 0.3473, 0.5446], ["O", 0.4735, 0.36, 0.8904], ["O", 0.0439, 0.3158, 0.2139], ["O", 0.7717, 0.0911, 0.4333], ["O", 0.5077, 0.265, 0.3025], ["Hf", 0.2378, 0.9354, 0.6147], ["Al", 0.8737, 0.0213, 0.9708], ["Hf", 0.1618, 0.4994, 0.4354], ["O", 0.6373, 0.7748, 0.7853], ["Al", 0.3905, 0.3559, 0.2422], ["Hf", 0.34, 0.2788, 0.0049], ["O", 0.3737, 0.0288, 0.6833], ["Al", 0.6924, 0.7278, 0.0981], ["Al", 0.5153, 0.113, 0.6817], ["O", 0.7939, 0.2704, 0.8325], ["Hf", 0.2039, 0.6062, 0.7093], ["O", 0.1123, 0.8339, 0.2219], ["O", 0.7337, 0.5424, 0.3882], ["O", 0.0525, 0.5621, 0.6254], ["O", 0.5281, 0.3781, 0.4982], ["Hf", 0.987, 0.7351, 0.9563], ["Hf", 0.5587, 0.9089, 0.2338], ["O", 0.1871, 0.6959, 0.8683], ["O", 0.2983, 0.4749, 0.7631], ["O", 0.7963, 0.4024, 0.6124], ["Al", 0.9467, 0.2653, 0.8597], ["Al", 0.785, 0.5205, 0.0054], ["O", 0.5235, 0.2094, 0.0653], ["Hf", 0.9837, 0.3116, 0.5615], ["O", 0.6022, 0.8929, 0.4121], ["O", 0.609, 0.2435, 0.7161], ["O", 0.9381, 0.7167, 0.7784], ["Hf", 0.6279, 0.2341, 0.911], ["Al", 0.9082, 0.2609, 0.1446], ["O", 0.9807, 0.906, 0.0321], ["O", 0.5422, 0.1152, 0.5201], ["Al", 0.4673, 0.237, 0.4578], ["Al", 0.1765, 0.6882, 0.2029], ["Hf", 0.3466, 0.7222, 0.949], ["Hf", 0.8105, 0.8267, 0.7044], ["O", 0.9587, 0.312, 0.0055], ["Al", 0.0163, 0.9627, 0.1842], ["O", 0.2666, 0.7164, 0.3481], ["O", 0.2804, 0.1416, 0.9189], ["Hf", 0.8965, 0.5441, 0.3094], ["Hf", 0.7253, 0.7397, 0.4245], ["Al", 0.2516, 0.2241, 0.5935], ["O", 0.7709, 0.2456, 0.2263], ["Hf", 0.2393, 0.9135, 0.325], ["O", 0.8869, 0.7124, 0.3493], ["O", 0.389, 0.2636, 0.6595], ["O", 0.0845, 0.6435, 0.0735], ["O", 0.4135, 0.883, 0.9022], ["O", 0.7414, 0.5506, 0.8444], ["O", 0.4844, 0.6071, 0.9131], ["O", 0.4316, 0.4366, 0.118], ["O", 0.8328, 0.6964, 0.036], ["O", 0.1407, 0.1249, 0.6512], ["O", 0.31, 0.7061, 0.1139], ["O", 0.9676, 0.946, 0.6697], ["O", 0.6468, 0.9922, 0.6805], ["O", 0.9766, 0.1083, 0.8728], ["O", 0.6532, 0.0569, 0.2215], ["Hf", 0.6162, 0.9367, 0.8821], ["O", 0.0935, 0.5618, 0.2737], ["O", 0.6787, 0.3846, 0.0047], ["Hf", 0.8959, 0.5381, 0.7354], ["Hf", 0.9415, 0.0235, 0.4962], ["O", 0.9931, 0.3608, 0.7419], ["O", 0.6444, 0.584, 0.0732], ["O", 0.9081, 0.0956, 0.1261], ["O", 0.3526, 0.8951, 0.4749], ["O", 0.023, 0.1816, 0.4309], ["O", 0.7975, 0.8829, 0.5279], ["O", 0.1429, 0.0559, 0.241], ["O", 0.8089, 0.9067, 0.8694], ["O", 0.2049, 0.3974, 1.0], ["O", 0.9163, 0.9734, 0.3117], ["O", 0.7753, 0.6533, 0.6145], ["Al", 0.4338, 0.3994, 0.7367], ["Al", 0.6122, 0.2116, 0.195], ["O", 0.1213, 0.9475, 0.4719], ["O", 0.2976, 0.2402, 0.1788], ["O", 0.2917, 0.762, 0.6499], ["O", 0.8775, 0.1718, 0.6178], ["Al", 0.5398, 0.4787, 0.0133], ["O", 0.1888, 0.9475, 0.7975], ["Al", 0.6612, 0.0037, 0.5138], ["Al", 0.3403, 0.0171, 0.8457], ["Hf", 0.1677, 0.219, 0.3087], ["Al", 0.6046, 0.6212, 0.8032], ["O", 0.3888, 0.9414, 0.232], ["O", 0.307, 0.184, 0.4452], ["O", 0.9774, 0.4404, 0.4341], ["O", 0.7184, 0.0804, 0.9633], ["Al", 0.0621, 0.037, 0.763], ["O", 0.8729, 0.4779, 0.1428], ["O", 0.9545, 0.5304, 0.9195], ["Hf", 0.6417, 0.4987, 0.5398], ["Hf", 0.0587, 0.4598, 0.0682], ["O", 0.2904, 0.5682, 0.5392]]}, "structure_after_r2scan": {"lattice_angstrom": [[10.794, 0.019, 0.019], [0.019, 11.18, 0.04], [0.019, 0.04, 11.332]], "sites_fractional": [["Al", 0.8024, 0.0849, 0.2789], ["O", 0.5475, 0.511, 0.6999], ["O", 0.5049, 0.0867, 0.849], ["Al", 0.7588, 0.2589, 0.683], ["O", 0.274, 0.3996, 0.3406], ["O", 0.5581, 0.6627, 0.4916], ["O", 0.6088, 0.8559, 0.0497], ["Hf", 0.3855, 0.7277, 0.4889], ["O", 0.6655, 0.7552, 0.2456], ["O", 0.164, 0.346, 0.5485], ["O", 0.4696, 0.3573, 0.8926], ["O", 0.0443, 0.3181, 0.2108], ["O", 0.7662, 0.0865, 0.4327], ["O", 0.5099, 0.2662, 0.3002], ["Hf", 0.2318, 0.9371, 0.615], ["Al", 0.8761, 0.0174, 0.9696], ["Hf", 0.1636, 0.4967, 0.4423], ["O", 0.6372, 0.7717, 0.787], ["Al", 0.3887, 0.3568, 0.2405], ["Hf", 0.3385, 0.2692, 0.0083], ["O", 0.3676, 0.0322, 0.6846], ["Al", 0.6897, 0.7255, 0.0959], ["Al", 0.5109, 0.1162, 0.6827], ["O", 0.7943, 0.2716, 0.8319], ["Hf", 0.2038, 0.6131, 0.7069], ["O", 0.1167, 0.8381, 0.222], ["O", 0.7373, 0.5453, 0.3924], ["O", 0.0523, 0.5601, 0.6241], ["O", 0.5301, 0.3758, 0.4979], ["Hf", 0.9938, 0.7326, 0.9564], ["Hf", 0.5577, 0.9096, 0.2279], ["O", 0.1875, 0.6947, 0.87], ["O", 0.3, 0.4826, 0.756], ["O", 0.7973, 0.3998, 0.6133], ["Al", 0.9505, 0.2659, 0.8611], ["Al", 0.7842, 0.521, 0.0083], ["O", 0.5228, 0.2066, 0.0649], ["Hf", 0.9816, 0.3099, 0.5622], ["O", 0.5966, 0.8927, 0.4056], ["O", 0.6058, 0.2436, 0.7201], ["O", 0.9441, 0.7143, 0.7805], ["Hf", 0.6279, 0.2329, 0.911], ["Al", 0.9121, 0.2542, 0.141], ["O", 0.9818, 0.902, 0.0334], ["O", 0.5403, 0.1174, 0.5234], ["Al", 0.4711, 0.2372, 0.4519], ["Al", 0.1831, 0.6936, 0.2059], ["Hf", 0.3503, 0.7223, 0.9486], ["Hf", 0.8112, 0.8208, 0.7042], ["O", 0.9546, 0.3124, 0.0046], ["Al", 0.0166, 0.9633, 0.1828], ["O", 0.2863, 0.7321, 0.3405], ["O", 0.2733, 0.1346, 0.9254], ["Hf", 0.9028, 0.5455, 0.3084], ["Hf", 0.7249, 0.7409, 0.4165], ["Al", 0.2525, 0.2212, 0.5946], ["O", 0.774, 0.2428, 0.226], ["Hf", 0.241, 0.9205, 0.3273], ["O", 0.8914, 0.7128, 0.3492], ["O", 0.3851, 0.2624, 0.6689], ["O", 0.0875, 0.6415, 0.0811], ["O", 0.4131, 0.8826, 0.8973], ["O", 0.7431, 0.5468, 0.8498], ["O", 0.4844, 0.6025, 0.9102], ["O", 0.4286, 0.4341, 0.1171], ["O", 0.8317, 0.6942, 0.0295], ["O", 0.1331, 0.1259, 0.6485], ["O", 0.3167, 0.7101, 0.1108], ["O", 0.9672, 0.9441, 0.6656], ["O", 0.6392, 0.9888, 0.6794], ["O", 0.9758, 0.1088, 0.8726], ["O", 0.6527, 0.0567, 0.2187], ["Hf", 0.6149, 0.9362, 0.8788], ["O", 0.1014, 0.5754, 0.2903], ["O", 0.6793, 0.3823, 0.0064], ["Hf", 0.8975, 0.5364, 0.7377], ["Hf", 0.9385, 0.0228, 0.4955], ["O", 0.9956, 0.3571, 0.7418], ["O", 0.64, 0.5823, 0.0754], ["O", 0.9123, 0.0925, 0.1225], ["O", 0.3522, 0.905, 0.4787], ["O", 0.0181, 0.1829, 0.4307], ["O", 0.7915, 0.8771, 0.5294], ["O", 0.1408, 0.0598, 0.2443], ["O", 0.8125, 0.9063, 0.8643], ["O", 0.2065, 0.3926, 0.9932], ["O", 0.915, 0.9731, 0.3106], ["O", 0.7769, 0.6453, 0.6273], ["Al", 0.4337, 0.3963, 0.7405], ["Al", 0.6124, 0.2111, 0.192], ["O", 0.1172, 0.9493, 0.4707], ["O", 0.2955, 0.2406, 0.1807], ["O", 0.2912, 0.7675, 0.6485], ["O", 0.8729, 0.1691, 0.6175], ["Al", 0.5372, 0.4763, 0.0126], ["O", 0.183, 0.948, 0.7963], ["Al", 0.6537, 0.9987, 0.5145], ["Al", 0.3345, 0.0166, 0.8447], ["Hf", 0.1649, 0.2212, 0.3111], ["Al", 0.6068, 0.6176, 0.8012], ["O", 0.3886, 0.9574, 0.2308], ["O", 0.3073, 0.1848, 0.4475], ["O", 0.9772, 0.4364, 0.433], ["O", 0.7185, 0.0773, 0.9615], ["Al", 0.0548, 0.0383, 0.7599], ["O", 0.8753, 0.4857, 0.1433], ["O", 0.9632, 0.5306, 0.9192], ["Hf", 0.6433, 0.4984, 0.5409], ["Hf", 0.0601, 0.4597, 0.062], ["O", 0.2891, 0.581, 0.5349]]}, "run_times": ["r²SCAN and HSE06 on the channel in our DFT code, 2 runs (3 to 12 atoms): 22 to 28 s each on 16 vCPUs (AMD EPYC, Intel Xeon).", "melt, quench and vibrations of the glass with PET-MAD, 6 runs (110 atoms): 1,183 to 3,055 s each on 4 vCPUs (AMD EPYC, Intel Xeon).", "r²SCAN relaxation of the glass in our DFT code, 6 runs (110 atoms): 103 to 421 s each on 16 vCPUs (AMD EPYC, Intel Xeon).", "levels of the glass in our DFT code, once with HSE06 and twice with dielectric-dependent PBE0, 6 runs (110 atoms): 289 to 497 s each on 16 vCPUs (AMD EPYC).", "melt and quench of the film with PET-MAD, 16 runs (133 atoms): 1,150 to 2,644 s each on 4 vCPUs (AMD EPYC, Intel Xeon).", "relaxation of the sheet on the film with PET-MAD and D3, 16 runs (169 atoms): 550 to 864 s each on 4 vCPUs (AMD EPYC).", "r²SCAN+rVV10 relaxation of the stack in our DFT code, 16 runs (169 atoms): 77 to 191 s each on 16 vCPUs (AMD EPYC, Intel Xeon)."]}